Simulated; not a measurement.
{"formula": "Sr2CoRhIn4", "space_group": "Amm2", "property": "magnetic ordering temperature, exchange couplings and magnons", "method": {"name": "r²SCAN linear response, with a classical Monte Carlo", "program": "The DFT code and UppASD 6.0.2"}, "notes": ["The spins are turned slightly, with all the electrons free to relax, and the energy is mapped on E = −Σ J e·e over pairs of unit vectors, so a positive J favours parallel spins.", "The Curie–Weiss temperature is much rougher than an ordering temperature, and can have the wrong sign where couplings compete.", "A coupling's neighbours are the number of such pairs that an atom of its first site has, on average.", "The remaining notes are on the crystal's structure and ground state.", "r²SCAN puts the magnetic metals Cr, Fe and Co too low in energy beside many of their compounds, so one that has been made can seem unstable, most of all where that element is among its competing phases.", "r²SCAN can give a metal moments that are too large, or that the real one lacks, and can choose the wrong order."], "caution": "Some of these results are doubtful; see the notes after them.", "structure": {"cell": {"a": 7.91, "b": 4.373, "c": 11.272}, "sites": [["Sr", "2a", 0, 0, 0], ["Sr", "2b", 0.5, 0, 0.113], ["Co", "2a", 0, 0, 0.2785], ["Rh", "2b", 0.5, 0, 0.8382], ["In", "4c", 0.1941, 0, 0.7157], ["In", "4c", 0.305, 0, 0.3968]], "relaxed_in": "r²SCAN", "starting_structure": "a calculated one from the Open Quantum Materials Database"}, "values": {"curie_temperature_K": 167, "mean_field_temperature_K": 222, "curie_weiss_temperature_K": 222, "model_keeps_the_order": true, "magnon_bandwidth_meV": 149, "mean_spins_with_what_they_induce_μB": {"Co": 1.32}, "chief_couplings": [{"pair": "Co–Co", "distance_Å": 4.37, "neighbours": 2, "J_meV": 12.9}, {"pair": "Co–Co", "distance_Å": 6.05, "neighbours": 4, "J_meV": 1.1}, {"pair": "Co–Co", "distance_Å": 7.91, "neighbours": 2, "J_meV": 6.4}, {"pair": "Co–Co", "distance_Å": 8.65, "neighbours": 4, "J_meV": 1.3}, {"pair": "Co–Co", "distance_Å": 9.96, "neighbours": 8, "J_meV": 1.4}]}, "ground_state": {"method": "r²SCAN", "program": "dft", "energy_above_hull_meV_per_atom": 130, "magnetic_order": "ferromagnetic"}, "notes_on_the_results": {"notes": ["In this calculation it is a metal.", "All of one atom's couplings add up to: Co +57.3 meV. The model fades them out between 12 and 24 Å, and each sum is of the faded ones, though the chief couplings are given whole.", "In the model this order is stable against every small turn, so no spiral, canting or other order lies lower.", "The magnons are from linear spin-wave theory without anisotropy, and the stiffness D of ħω = Dq² is 558 meV Å², the geometric mean of three principal values that run from 440 to 700. That is an exchange stiffness A of 1.5 pJ/m. But the long waves depend too much on distant couplings for that to be given as a value. The higher magnons would be broadened by the electrons' spin flips.", "The response is on a k-mesh of 756 points, with a smearing of 0.1 eV.", "A metal's distant couplings converge slowly. In our test on 142 metals of up to 16 atoms, by the force theorem, a k-mesh 1.5 times as fine, with the couplings faded out by 36 Å, changed the mean-field temperature by a median 1%. It changed those stiffnesses and magnon speeds that we would give as values by a median 3%, and one in ten by over 14%, and it reversed the order's stability against small turns in 9 of the metals."]}, "run_times": {"this_property": ["r²SCAN single point (8 atoms, 72 k-points, spin-polarised, light settings): 12 s on 4 vCPUs (Intel Xeon).", "r²SCAN single point with exchange couplings (8 atoms, 756 k-points, spin-polarised): 6.0 min on 16 vCPUs (Intel Xeon).", "UppASD, classical Heisenberg Monte Carlo temperature scan with the model's ground state and spin waves (1 spin and 142 couplings per cell, supercells of some thousands of spins): 3.0 min on 2 vCPUs (AMD EPYC).", "Together these used 1.7 vCPU-hours."]}}